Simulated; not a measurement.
{"formula": "ScTiRh2", "space_group": "P4/mmm", "property": "Bader charges", "method": {"name": "r²SCAN, with Bader's analysis of the density", "program": "our DFT code", "known_error": "In our tests on over 100 crystals, our DFT code's and VASP's mean charges of an element differed by 0.01 e in the median, and by about 0.3 e at most, in perchlorates, where our DFT code's match a calculation with all the electrons."}, "notes": ["A Bader charge is not an oxidation state: in a salt it's usually smaller, and in an alloy it also counts how the atoms share the space.", "Our own script averages the atoms' charges, and gives any maximum of the density on a bond between two like atoms of a non-metal or metalloid to those atoms.", "Electrons between the atoms, as in an electride, count as an atom's unless the density has a maximum there."], "values": {"mean_charges_e": {"Sc": 1.55, "Ti": 1.5, "Rh": -1.52}, "mean_basin_volumes_Å3": {"Sc": 10.3, "Ti": 9.4, "Rh": 21.6}}, "structure": {"cell": {"a": 3.068, "c": 6.672}, "sites": [["Sc", "1a", 0, 0, 0], ["Ti", "1b", 0, 0, 0.5], ["Rh", "2h", 0.5, 0.5, 0.2706]], "relaxed_in": "r²SCAN", "starting_structure": "a calculated one from the Alexandria database"}, "ground_state": {"method": "r²SCAN", "program": "our DFT code", "energy_above_hull_meV_per_atom": 18, "magnetic_order": "none"}, "run_times": {"this_property": ["Our DFT code, r²SCAN single point with Bader charges (4 atoms, 3,150 k-points): 17 s on 4 vCPUs (AMD EPYC)."]}}